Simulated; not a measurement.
{"formula": "LiF", "space_group": "Fm-3m", "property": "the elastic constants, and the bulk, shear and Young's moduli", "method": {"name": "small strains, starting from the crystal as relaxed in BEEF-vdW", "program": "VASP 6.6.1", "run_in": "BEEF-vdW", "as_run": ["VASP strained the relaxed crystal, in BEEF-vdW."], "in_general": "The cell is strained slightly along each independent direction, its atoms are relaxed, and the elastic constants are read from the stresses, in the ground state's own method and magnetic order. The moduli are Hill's means for a dense polycrystal at 0 K. They say how a perfect crystal gives at first, and nothing of when it yields or breaks. Our DFT code, VASP or ABINIT gives the forces and stresses, and our own scripts fit the constants to them. Outside our DFT code they also relax the atoms, and they correct VASP's stress for its cutoff."}, "notes": ["VASP strained the relaxed crystal, in BEEF-vdW."], "structure": {"cell": {"a": 4.087}, "sites": [["Li", "4a", 0, 0, 0], ["F", "4b", 0.5, 0.5, 0.5]], "relaxed_in": "BEEF-vdW", "starting_structure": "a measured one from the Crystallography Open Database"}, "values": {"bulk_modulus_in_GPa": 64, "shear_modulus_in_GPa": 46, "Young's_modulus_in_GPa": 111}, "notes_on_the_results": {"notes": ["Elastic constants in GPa (atoms relaxed under strains of about 1%): C₁₁ = 102, C₁₂ = 45.2, C₄₄ = 62.8.", "A polycrystal, by Hill's mean: bulk modulus 64.2 GPa, shear modulus 45.7 GPa, Young's modulus 111 GPa, Poisson's ratio 0.21."]}, "run_times": {"this_calculation": ["The learned potential PET-OMat, finite-difference Hessian to precondition DFT's relaxation, 2 runs (2 atoms): 1 s each on 4 vCPUs (Intel Xeon).", "VASP, BEEF-vdW relaxation in a fixed cell for the elastic constants, 2 runs (2 atoms, 10×10×10 k-mesh, 1 step): 12 to 90 s each on 16 vCPUs (AMD EPYC).", "Together these used 27 vCPU-minutes."]}}